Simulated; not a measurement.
{"formula": "Ca4MgGa2", "space_group": "R-3m", "property": "orbital make-up of the electronic states", "method": {"name": "r²SCAN, with Löwdin's projections of the states", "program": "our DFT code", "known_error": "In our tests on 61 crystals, our DFT code and VASP agreed within 0.05 eV on a centre and 1 point on a share nine times in ten, but another choice of orbitals often changes a share by 10 to 60% of itself, and typically moves a centre by 0.1 eV, or by 0.3 for an early metal's d and 0.7 for a metal's p."}, "notes": ["Our DFT code projects the states on free atoms' orbitals, made orthogonal by Löwdin's method, and our own script averages over energy, so counts and shares are approximate.", "A shell's centre is the mean energy of the middle 80% of its filled states, over all its element's atoms, and its marks are the means around their 10% and 90% points. Its count includes its share of the bonds, so a formally empty shell has one too.", "Energies are from the Fermi level, and states are counted down to −17 eV. A shell may have gaps between its marks, so its centre is a mean and needn't be a level. Weight in a distant band can pull a mark far out, and the centre too.", "Densities of states are of both spins, and are converged to about 5%, except beside narrow peaks and in dips. Those at the Fermi level are averaged over about 0.1 eV, so beside a steep edge they take in its tail.", "The rest of the states lies in shells that aren't named, such as most elements' outer s, or in no orbital, as between the atoms. Most metals' empty p shells aren't projected on, so their neighbours' counts and shares take in part of that weight.", "The empty d shell of Ca is projected on for the shares, and not for the counts.", "The d shell of Ca is wide enough to take in part of the neighbours' states, so its weight at the Fermi level can be too high."], "structure": {"cell": {"a": 5.225, "c": 25.456}, "sites": [["Ca", "6c", 0, 0, 0.1294], ["Ca", "6c", 0, 0, 0.3819], ["Mg", "3a", 0, 0, 0], ["Ga", "6c", 0, 0, 0.2563]], "relaxed_in": "r²SCAN", "starting_structure": "a calculated one from the Alexandria database"}, "values": {"filled_shells": {"Ga 4s": {"electrons_per_atom": 1.6, "centre_eV": -5.61, "lower_mark_eV": -6.2, "upper_mark_eV": -3.4}, "Ga 4p": {"electrons_per_atom": 3.8, "centre_eV": -0.93, "lower_mark_eV": -2.5, "upper_mark_eV": -0.1}}, "states_at_the_fermi_level_per_eV_per_atom": 0.63, "mean_states_per_eV_per_atom_in_ranges_from_the_fermi_level": {"−1.5 to 0 eV": 0.74, "−0.3 to 0 eV": 1.06, "0 to 0.3 eV": 0.28, "0 to 1.5 eV": 0.38}, "shares_at_the_fermi_level_percent": {"Ga 4p": 57, "Ca 3d": 36, "the rest": 7}, "states_at_the_fermi_level_per_eV_per_atom_of_its_element": {"Ca 3d": 0.4, "Ga 4s": 0.003, "Ga 4p": 1.25}}, "ground_state": {"method": "r²SCAN", "program": "our DFT code", "energy_above_hull_meV_per_atom": 50, "magnetic_order": "none"}, "notes_on_the_results": {"notes": ["Within 1.5 eV of the Fermi level the density of states, per eV and atom and averaged over about 0.1 eV, is highest (1.25) at −0.10 eV. It stays above half of that from −0.83 to +0.03 eV. Within 1.5 eV of the Fermi level it is lowest (0.25) at +0.20 eV."]}, "run_times": {"this_property": ["Our DFT code, r²SCAN single point with density of states, 2 runs (7 atoms, 8×8×8 k-mesh, 15×15×15 k-mesh for the density of states): 20 to 22 s each on 16 vCPUs (AMD EPYC).", "Of these, the runs added for the analysis of the shells (methods run: r²SCAN) used 5.3 vCPU-minutes.", "Of these, the runs added for the analysis of the Fermi level (methods run: r²SCAN) used 5.9 vCPU-minutes.", "A calculation may also rest on runs that weren't added for it."]}}